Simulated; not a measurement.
{"material": "amorphous SiO₂/largely crystalline HfO₂ with an oxide layer of 75% P and 25% Ta", "family": "dipole layers between amorphous silica and largely crystalline hafnia", "design": {"dopant": "Ta", "codopant": "P", "share": 75}, "added_cations_1e14_per_cm2": {"P": 5.44, "Ta": 1.81}, "method": "Learned potentials made this structure. NEP89 quenched the two films, and PET-MAD relaxed them, and then, with every mass set to 25 u, melted the middle of the stack at 5000 K, held it at 3200 K for 4.5 ps, cooled it to 1400 K in 9 ps and then to 100 K, and relaxed it. r²SCAN at 500 eV (PAW, Γ point, dipole correction) then relaxed it for up to 12 steps, towards 0.12 eV/Å. Atoms tagged 0 stayed where the potentials put them, and those tagged 2 moved as one body. The undoped stacks' and crystalline oxides' values were calculated beforehand in the DFT code, with the same PAW files. A threshold shift is the vacuum step of a blank, which is the same stack with a layer of HfO₂, less this stack's. In trials with P alone, no chain of bonds joined the silica to the hafnia in 3 of 16 cells. The shift of such a cell is that of two separate faces with the oxide between them, and not of a bonded gate stack.", "check_against_measurements": "This method missed its check: for six elements, differences between mean shifts were 0.32 V off, where 0.25 was allowed and predicting no change gives 0.44. That supports a large change's direction, and not its size. The other quantities are unchecked.", "limits": "There is no silicon channel, gate metal or fixed charge, and the layer was put at the interface by hand. The potentials have no explicit long-range electrostatics. PET-MAD's energies favour large dipoles more than r²SCAN's do, so it probably exaggerates differences between layers. The slab's free faces can set its gap. The melt's height is fixed by an assumed volume for each oxide, which the added thickness mostly repeats.", "note": "This is one small glass. Its step scatters from glass to glass by 0.6 to 1.2 V, depending on the layer, so only the mean of many is a prediction. A state's shares are as the DFT code divides it among the atoms, and another division would give other shares.", "zero_of_the_shifts": "The blank only adds HfO₂ to HfO₂, which should shift nothing, yet its vacuum step lies 0.26 ± 0.05 V from that of the stack with no layer, for an unknown cause. So the zero of these shifts is unsure by about that much, and those from the blank were mostly more negative than the measured ones.", "r2SCAN": {"vacuum_step_hafnia_less_silica_eV": -1.994, "slab_gap_eV": 3.426, "highest_filled_state_shares": {"O": 0.95, "Si": 0.05, "Hf": 0.0, "Ta": 0.0, "P": 0.0}, "lowest_empty_state_shares": {"O": 0.34, "Si": 0.0, "Hf": 0.18, "Ta": 0.46, "P": 0.01}, "threshold_shift_V": 0.444, "largest_force_left_eV_per_angstrom": 0.086, "dopants": {"P": {"effective_coordination_number": 3.91, "oxygen_bond_angstrom": 1.534, "share_of_its_oxygens_on_Si": 0.19, "share_of_its_oxygens_on_Hf": 0.52}, "Ta": {"effective_coordination_number": 4.53, "oxygen_bond_angstrom": 1.916, "share_of_its_oxygens_on_Si": 0.1, "share_of_its_oxygens_on_Hf": 0.6}}, "Si_O_Si_bridges": 46, "oxygens_on_one_Si": 5, "O_O_bonds": 0}, "structure_from_the_learned_potentials": {"cell_angstrom": [10.5, 10.5, 30.0], "elements": "O O Si O O O O O O O Si O O O Si Si O O Si Si O O Si Si O O Si O Si Si O Si Si Si Si Si O Si Si O Si O Si O O O O O Si O O O O O O Si O O O O O O O Si O O Si O O O O O Hf O O Hf O O O O O Hf Hf Hf O Hf O O O O Hf O O O Hf O O Hf Hf O O O O O O O Hf O O O Hf Hf Hf O O O O O O O O Hf O O O Hf Hf Hf O Hf O Hf O O Hf O O O O Hf Hf Hf O O O O O O Ta O O O O O P P O O O O P O O O O P Ta O P O P O", "tags": "0101110100101101000010010111110001110000000001010000111101111101111110002112122122111122222122111122112112122111211221212211211212222112112212211111111111111111111111111111", "positions_angstrom": [[8.918, 8.432, 8.244], [2.938, 0.111, 12.101], [9.775, 1.052, 7.011], [7.899, 10.188, 9.999], [9.726, 8.192, 10.797], [5.394, 0.524, 10.876], [4.837, 8.443, 7.842], [6.81, 3.343, 13.106], [6.283, 1.078, 8.458], [0.777, 1.049, 6.423], [6.202, 7.857, 11.929], [5.702, 6.305, 5.414], [0.613, 0.264, 10.771], [4.941, 6.605, 9.824], [7.134, 6.383, 6.286], [1.305, 0.001, 12.186], [3.78, 4.45, 5.159], [2.109, 9.531, 5.298], [1.842, 8.138, 6.14], [5.511, 2.351, 7.813], [8.444, 8.158, 15.262], [2.535, 3.349, 7.113], [4.111, 5.93, 5.81], [9.568, 4.209, 10.153], [6.579, 3.515, 7.59], [0.882, 8.993, 12.623], [0.424, 1.508, 9.77], [1.32, 4.359, 11.948], [0.415, 7.635, 11.772], [8.486, 8.663, 9.849], [4.159, 5.885, 7.434], [8.142, 3.76, 7.312], [2.794, 3.078, 8.682], [0.758, 5.038, 13.24], [1.835, 5.32, 10.679], [7.104, 3.545, 11.511], [8.94, 2.442, 6.711], [2.239, 0.499, 5.997], [9.228, 8.556, 6.654], [8.087, 7.658, 5.884], [5.133, 6.892, 8.277], [8.111, 5.044, 6.287], [3.501, 2.99, 5.848], [4.367, 2.756, 8.881], [4.866, 2.257, 6.338], [10.238, 2.758, 10.477], [2.849, 6.98, 5.491], [3.408, 5.321, 11.443], [3.508, 9.333, 8.172], [3.264, 0.193, 7.278], [6.653, 6.576, 7.828], [2.259, 8.384, 7.709], [7.229, 7.916, 10.678], [10.496, 6.455, 12.919], [1.67, 6.994, 10.987], [4.147, 10.035, 11.148], [0.204, 7.961, 6.196], [2.382, 4.446, 9.401], [7.353, 2.137, 10.738], [5.823, 4.244, 10.82], [4.871, 8.766, 11.849], [0.046, 3.729, 13.977], [8.663, 4.085, 8.823], [6.745, 0.832, 10.012], [3.459, 9.656, 9.739], [8.469, 4.42, 11.363], [4.909, 5.554, 11.075], [1.9, 1.857, 9.227], [5.743, 6.356, 12.25], [9.102, 10.183, 6.402], [2.8, 1.732, 5.066], [9.939, 0.973, 8.631], [10.403, 8.036, 24.508], [6.731, 7.003, 20.345], [6.523, 9.416, 18.882], [6.903, 2.788, 24.51], [1.783, 5.171, 21.397], [1.656, 4.081, 24.882], [3.403, 1.313, 23.12], [9.044, 8.228, 20.376], [10.401, 9.287, 22.924], [3.403, 2.786, 24.508], [3.392, 9.644, 20.816], [10.314, 3.843, 20.849], [8.672, 2.793, 20.534], [10.483, 9.686, 20.731], [8.653, 1.642, 24.934], [3.403, 6.564, 23.122], [6.904, 6.563, 23.122], [8.651, 9.331, 24.882], [8.653, 5.45, 23.409], [8.414, 0.098, 21.217], [10.404, 6.565, 23.118], [1.652, 1.64, 24.932], [0.26, 0.671, 17.249], [4.987, 2.483, 21.347], [10.026, 4.449, 18.773], [9.334, 6.512, 19.325], [3.403, 8.037, 24.509], [5.153, 1.64, 24.934], [4.097, 7.911, 20.164], [0.95, 6.37, 19.098], [10.402, 1.314, 23.121], [8.477, 10.052, 16.955], [0.085, 9.306, 16.105], [5.154, 6.89, 24.934], [7.065, 9.007, 20.702], [6.902, 9.286, 22.925], [10.402, 4.038, 22.928], [1.985, 5.417, 14.283], [6.76, 1.955, 20.769], [6.474, 0.175, 17.382], [6.904, 8.036, 24.509], [9.6, 2.026, 17.905], [1.543, 3.267, 19.868], [5.149, 4.081, 24.882], [8.65, 4.083, 24.884], [3.318, 5.142, 19.099], [6.903, 1.314, 23.122], [5.389, 10.366, 21.23], [8.655, 6.89, 24.934], [5.153, 0.2, 23.409], [1.659, 0.276, 21.347], [4.562, 0.86, 17.18], [3.403, 4.037, 22.924], [3.52, 3.654, 20.733], [8.247, 3.384, 18.355], [1.652, 0.201, 23.407], [4.801, 5.302, 21.088], [5.153, 5.451, 23.41], [5.152, 9.331, 24.882], [8.652, 0.202, 23.409], [6.903, 4.036, 22.926], [9.234, 7.661, 17.551], [2.528, 6.7, 20.333], [1.651, 9.331, 24.88], [1.576, 8.347, 20.833], [2.614, 4.039, 16.381], [3.403, 9.285, 22.925], [10.403, 2.787, 24.51], [1.582, 4.571, 18.213], [1.652, 5.451, 23.41], [1.652, 6.89, 24.934], [0.252, 10.103, 18.888], [6.156, 9.13, 15.761], [8.902, 1.96, 14.09], [1.712, 6.23, 16.672], [6.396, 6.674, 15.24], [5.912, 5.632, 19.446], [5.786, 4.297, 15.53], [6.9, 8.32, 13.412], [0.484, 1.783, 15.472], [7.739, 5.511, 18.552], [6.986, 1.597, 18.741], [3.467, 1.264, 18.17], [10.425, 2.166, 14.147], [5.403, 5.959, 17.481], [6.427, 3.826, 19.637], [3.307, 0.055, 19.094], [3.987, 6.041, 15.456], [6.91, 8.156, 14.933], [6.655, 1.456, 15.653], [0.671, 1.293, 13.089], [0.165, 5.351, 10.042], [3.86, 2.516, 18.936], [9.241, 8.779, 16.551], [7.333, 2.927, 14.912], [9.207, 5.486, 21.1], [2.522, 5.408, 15.712], [8.21, 3.741, 16.325], [5.422, 5.666, 15.996], [2.118, 1.466, 17.47]]}, "structure_after_r2SCAN": {"cell_angstrom": [10.5, 10.5, 30.0], "elements": "O O Si O O O O O O O Si O O O Si Si O O Si Si O O Si Si O O Si O Si Si O Si Si Si Si Si O Si Si O Si O Si O O O O O Si O O O O O O Si O O O O O O O Si O O Si O O O O O Hf O O Hf O O O O O Hf Hf Hf O Hf O O O O Hf O O O Hf O O Hf Hf O O O O O O O Hf O O O Hf Hf Hf O O O O O O O O Hf O O O Hf Hf Hf O Hf O Hf O O Hf O O O O Hf Hf Hf O O O O O O Ta O O O O O P P O O O O P O O O O P Ta O P O P O", "tags": "0101110100101101000010010111110001110000000001010000111101111101111110002112122122111122222122111122112112122111211221212211211212222112112212211111111111111111111111111111", "positions_angstrom": [[8.918, 8.432, 8.244], [3.019, 0.082, 12.088], [9.775, 1.052, 7.011], [7.915, 10.17, 10.004], [9.752, 8.202, 10.806], [5.438, 0.525, 10.874], [4.837, 8.443, 7.842], [6.862, 3.266, 13.062], [6.283, 1.078, 8.458], [0.777, 1.049, 6.423], [6.261, 7.81, 11.887], [5.702, 6.305, 5.414], [0.65, 0.262, 10.762], [4.957, 6.601, 9.824], [7.134, 6.383, 6.286], [1.393, 0.003, 12.15], [3.78, 4.45, 5.159], [2.109, 9.531, 5.298], [1.842, 8.138, 6.14], [5.511, 2.351, 7.813], [8.693, 8.005, 15.106], [2.535, 3.349, 7.113], [4.111, 5.93, 5.81], [9.58, 4.21, 10.143], [6.579, 3.515, 7.59], [0.93, 9.013, 12.608], [0.43, 1.507, 9.766], [1.344, 4.36, 11.928], [0.451, 7.653, 11.771], [8.514, 8.652, 9.842], [4.159, 5.885, 7.434], [8.142, 3.76, 7.312], [2.794, 3.078, 8.682], [0.852, 5.068, 13.23], [1.845, 5.325, 10.656], [7.132, 3.528, 11.475], [8.94, 2.442, 6.711], [2.239, 0.499, 5.997], [9.228, 8.556, 6.654], [8.087, 7.658, 5.884], [5.133, 6.892, 8.277], [8.111, 5.044, 6.287], [3.501, 2.99, 5.848], [4.367, 2.756, 8.881], [4.866, 2.257, 6.338], [10.253, 2.762, 10.475], [2.849, 6.98, 5.491], [3.424, 5.312, 11.421], [3.508, 9.333, 8.172], [3.264, 0.193, 7.278], [6.653, 6.576, 7.828], [2.259, 8.384, 7.709], [7.267, 7.864, 10.627], [10.548, 6.465, 12.924], [1.69, 6.995, 10.973], [4.216, 10.011, 11.134], [0.204, 7.961, 6.196], [2.386, 4.456, 9.38], [7.4, 2.135, 10.69], [5.835, 4.219, 10.807], [4.957, 8.753, 11.84], [0.233, 3.749, 14.04], [8.663, 4.085, 8.823], [6.777, 0.825, 9.996], [3.493, 9.64, 9.742], [8.484, 4.425, 11.354], [4.926, 5.533, 11.058], [1.904, 1.857, 9.222], [5.77, 6.325, 12.232], [9.102, 10.183, 6.402], [2.8, 1.732, 5.066], [9.939, 0.973, 8.631], [10.776, 7.83, 24.331], [7.078, 6.829, 20.207], [6.864, 9.236, 18.745], [7.275, 2.582, 24.333], [2.161, 4.973, 21.223], [2.029, 3.875, 24.705], [3.776, 1.107, 22.944], [9.411, 8.039, 20.196], [10.774, 9.082, 22.747], [3.776, 2.581, 24.331], [3.764, 9.455, 20.633], [10.644, 3.66, 20.672], [8.984, 2.635, 20.411], [10.852, 9.496, 20.554], [9.026, 1.436, 24.758], [3.776, 6.358, 22.946], [7.277, 6.357, 22.945], [9.024, 9.125, 24.705], [9.026, 5.245, 23.232], [8.81, -0.104, 21.053], [10.777, 6.359, 22.942], [2.025, 1.434, 24.756], [0.548, 0.484, 17.103], [5.307, 2.301, 21.155], [10.333, 4.267, 18.591], [9.654, 6.325, 19.149], [3.776, 7.831, 24.332], [5.525, 1.435, 24.757], [4.442, 7.737, 19.935], [1.256, 6.166, 18.982], [10.775, 1.108, 22.945], [8.78, 9.882, 16.813], [0.363, 9.14, 15.903], [5.526, 6.685, 24.757], [7.454, 8.822, 20.543], [7.275, 9.08, 22.749], [10.775, 3.832, 22.751], [2.121, 5.523, 14.2], [7.086, 1.785, 20.62], [6.778, -0.006, 17.251], [7.277, 7.83, 24.332], [9.92, 1.803, 17.878], [1.864, 3.09, 19.683], [5.522, 3.876, 24.706], [9.022, 3.877, 24.707], [3.638, 4.961, 18.918], [7.276, 1.108, 22.945], [5.758, 10.186, 21.069], [9.028, 6.684, 24.758], [5.526, -0.006, 23.232], [2.023, 0.087, 21.176], [4.868, 0.674, 17.003], [3.775, 3.831, 22.747], [3.853, 3.484, 20.543], [8.558, 3.189, 18.198], [2.024, -0.005, 23.23], [5.131, 5.133, 20.912], [5.525, 5.245, 23.233], [5.525, 9.125, 24.706], [9.024, -0.004, 23.232], [7.275, 3.83, 22.749], [9.555, 7.485, 17.368], [2.884, 6.519, 20.156], [2.024, 9.126, 24.703], [1.946, 8.162, 20.679], [2.766, 3.934, 16.13], [3.776, 9.08, 22.748], [10.776, 2.581, 24.333], [1.892, 4.399, 18.047], [2.025, 5.245, 23.233], [2.024, 6.685, 24.757], [0.637, 9.872, 18.705], [6.404, 8.892, 15.742], [9.084, 1.963, 13.853], [2.125, 6.182, 16.645], [6.686, 6.475, 15.081], [6.248, 5.483, 19.271], [6.025, 4.12, 15.532], [7.051, 8.244, 13.334], [0.548, 1.707, 15.407], [8.044, 5.347, 18.364], [7.294, 1.426, 18.595], [3.775, 1.106, 17.98], [10.586, 2.177, 14.072], [5.661, 5.897, 17.34], [6.741, 3.668, 19.463], [3.649, -0.062, 18.959], [4.269, 5.875, 15.26], [7.149, 7.986, 14.833], [6.937, 1.223, 15.485], [0.897, 1.36, 13.031], [0.176, 5.354, 10.029], [4.154, 2.391, 18.698], [9.533, 8.611, 16.376], [7.503, 2.768, 14.799], [9.544, 5.304, 20.932], [2.768, 5.358, 15.571], [8.486, 3.507, 16.192], [5.679, 5.53, 15.872], [2.423, 1.267, 17.274]]}, "run_times": ["melt and quench of 2 cells with the learned potential PET-MAD, 64 runs (172 atoms): 2,113 to 5,304 s each on 4 vCPUs (AMD EPYC, Intel Xeon).", "r²SCAN relaxation, 128 runs (172 atoms): 117 to 1,075 s each on 16 vCPUs (AMD EPYC, Intel Xeon).", "HSE06 single point, 4 runs (172 atoms): 440 to 732 s each on 16 vCPUs (AMD EPYC, Intel Xeon)."]}